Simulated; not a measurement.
{"formula": "RbAs4O6I", "space_group": "P6/mmm", "property": "orbital make-up of the electronic states", "method": {"name": "r²SCAN+rVV10, with Löwdin's projections of the states", "program": "our DFT code", "known_error": "In our tests on 61 crystals, our DFT code and VASP agreed within 0.05 eV on a centre and 1 point on a share nine times in ten, but another choice of orbitals often changes a share by 10 to 60% of itself, and typically moves a centre by 0.1 eV, or by 0.3 for an early metal's d and 0.7 for a metal's p."}, "notes": ["Our DFT code projects the states on free atoms' orbitals, made orthogonal by Löwdin's method, and our own script averages over energy, so counts and shares are approximate.", "A shell's centre is the mean energy of the middle 80% of its filled states, over all its element's atoms, and its marks are the means around their 10% and 90% points. Its count includes its share of the bonds, so a formally empty shell has one too.", "What a shell has below the lowest energy that is counted, as in the 2s bands of N, O and F, is left out, so its count can be short.", "Energies are from the valence-band top, and states are counted down to −12 eV, or −17 for Rb 4p and As 4s. A shell may have gaps between its marks, so its centre is a mean and needn't be a level. Weight in a distant band can pull a mark far out, and the centre too.", "The shares of the highest filled and the lowest empty state are means over any states that are degenerate with them. Those within 0.3 eV can differ, since a flatter band nearby can outweigh that state.", "The rest of the states lies in shells that aren't named, such as most elements' outer s, or in no orbital, as between the atoms. Most metals' empty p shells aren't projected on, so their neighbours' counts and shares take in part of that weight.", "These states are calculated without spin–orbit coupling, which would split I 5p and Rb 4p.", "The remaining notes are on the crystal's structure and ground state.", "The gap in r²SCAN+rVV10 is typically 20 to 30% too narrow, by our tests."], "values": {"filled_shells": {"Rb 4p": {"electrons_per_atom": 6.0, "centre_eV": -9.53, "lower_mark_eV": -9.7, "upper_mark_eV": -9.2}, "As 4s": {"electrons_per_atom": 1.4, "centre_eV": -7.94, "lower_mark_eV": -12.0, "upper_mark_eV": -1.3}, "As 4p": {"electrons_per_atom": 1.8, "centre_eV": -4.92, "lower_mark_eV": -7.4, "upper_mark_eV": -1.7}, "O 2p": {"electrons_per_atom": 4.8, "centre_eV": -4.29, "lower_mark_eV": -8.1, "upper_mark_eV": -2.0}, "I 5p": {"electrons_per_atom": 5.5, "centre_eV": -1.46, "lower_mark_eV": -3.0, "upper_mark_eV": -0.4}}, "shares_within_0.3_eV_of_the_valence_band_top_percent": {"I 5p": 56, "O 2p": 19, "As 4s": 15, "As 4p": 8, "the rest": 2}, "shares_within_0.3_eV_of_the_conduction_band_bottom_percent": {"As 4p": 57, "O 2p": 16, "As 4s": 5, "the rest": 22}, "shares_of_the_highest_filled_state_percent": {"I 5p": 55, "O 2p": 19, "As 4s": 17, "As 4p": 8, "the rest": 1}, "shares_of_the_lowest_empty_state_percent": {"As 4p": 54, "As 4s": 15, "O 2p": 3, "the rest": 28}}, "structure": {"cell": {"a": 5.289, "c": 9.19}, "sites": [["Rb", "1a", 0, 0, 0], ["As", "4h", "1/3", "2/3", 0.2884], ["O", "6i", 0.5, 0, 0.1826], ["I", "1b", 0, 0, 0.5]], "relaxed_in": "r²SCAN+rVV10", "starting_structure": "a calculated one, made by putting other elements into a structure from the Materials Project or the Crystallography Open Database and relaxing it with the learned potential PET-OMat"}, "ground_state": {"method": "r²SCAN+rVV10", "program": "our DFT code", "energy_above_hull_meV_per_atom": 0, "magnetic_order": "none"}, "notes_on_the_results": {"notes": ["The highest energy at which Rb 4p holds most of the states is −9.27 eV, with no empty range between that and the next filled states."]}, "run_times": {"this_property": ["Our DFT code, r²SCAN+rVV10 single point with density of states (12 atoms, 108 k-points, 864-point k-mesh for the density of states): 16 s on 16 vCPUs (Intel Xeon)."]}}